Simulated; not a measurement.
{"formula": "Fe2O(SO4)2", "space_group": "C2/m", "property": "band gap", "method": {"name": "HSE06, without phonons or spin–orbit coupling", "program": "dft", "known_error": "In our tests on 44 magnetic insulators of 3d metals, HSE06 missed the measured gap, mostly an edge of absorption, by 0.7 eV on average, and was usually too wide."}, "notes": ["Whether the gap is direct is judged in the zone of the magnetic cell, which is twice as large as the crystal's primitive cell and folds its bands.", "Excitations within a partly filled d shell can absorb light far below this gap.", "The remaining notes are on the crystal's structure and ground state.", "r²SCAN+U can choose the wrong magnetic order, or give one to a crystal that really has none."], "values": {"band_gap_eV": 3.9, "gap_type": "indirect, but nearly direct", "least_direct_gap_eV": 3.91, "sizes_of_the_largest_moments_within_atomic_spheres_μB": {"Fe": 4.02}}, "structure": {"cell": {"a": 12.898, "b": 6.359, "c": 10.021, "beta": 130.91}, "sites": [["Fe", "4i", 0.0517, 0, 0.4056], ["Fe", "4i", 0.3009, 0, 0.8549], ["S", "4i", 0.1644, 0, 0.0314], ["S", "4i", 0.3922, 0, 0.6266], ["O", "4i", 0.0328, 0, 0.85], ["O", "4i", 0.1239, 0, 0.6474], ["O", "4i", 0.2423, 0, 0.4843], ["O", "4i", 0.2805, 0, 0.0326], ["O", "4i", 0.427, 0, 0.8022], ["O", "8j", 0.0471, 0.3155, 0.3866], ["O", "8j", 0.1745, 0.1864, 0.1262]], "relaxed_in": "r²SCAN+U (U = 2.5 eV on Fe)", "starting_structure": "a calculated one from the Materials Cloud three-dimensional crystals database, as copied in the data set Massive Atomic Diversity"}, "ground_state": {"method": "r²SCAN+U", "program": "dft", "energy_above_hull_meV_per_atom": 5, "band_gap_eV": 2.8, "magnetic_order": "antiferromagnetic"}, "run_times": {"this_property": ["HSE06 single point with band energies (52 atoms, 12 k-points, bands at 6 k-points, spin-polarised): 13 min on 32 vCPUs (AMD EPYC)."]}}